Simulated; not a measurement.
{"formula": "Eu", "space_group": "Im-3m", "property": "relaxed structure and ground state", "method": {"name": "PBE+D3", "program": "dft", "in_general": "The crystal is relaxed with density functional theory in a plane-wave PAW code, using PBE+D3, with spin. That is PBE, a GGA functional, with the D3(BJ) correction for dispersion forces. DFT starts from a learned potential's guess (PET-MAD or PET-OMat) where that lies near the starting structure, and from the starting structure too where the guess goes far. A few collinear magnetic orders are tried wherever a moment survives, and the relaxation keeps the starting symmetry unless such an order lowers it. All this is at 0 K, for perfectly ordered crystals, without zero-point energy, spin–orbit coupling or a Hubbard U."}, "notes": ["Eu's 4f electrons are in the valence. Functionals often place such levels poorly, and we haven't tested PBE+D3 on them."], "caution": "Some of these results are doubtful; see the notes after them.", "structure": {"cell": {"a": 4.271}, "sites": [["Eu", "2a", 0, 0, 0]], "relaxed_in": "PBE+D3", "starting_structure": "a measured one from the Crystallography Open Database", "before_relaxation": {"space_group": "Im-3m", "cell": {"a": 4.551}, "sites": [["Eu", "2a", 0, 0, 0]]}}, "values": {"volume_Å3_per_atom": 38.95, "density_g_per_cm3": 6.48, "formation_energy_eV_per_atom": 0.0, "band_gap_eV": 0.0, "magnetic_order": "antiferromagnetic", "net_spin_moment_μB_per_formula_unit": 0.0, "largest_atomic_spin_moment_μB": 7.04}, "measured": ["Measured at 5 K: a = 4.551 Å (Wyckoff, Crystal Structures, volume 1, 1963; COD 9008534). The relaxed volume is 17.4% smaller."], "notes_on_the_results": {"notes": ["Relaxed Eu: space group Im-3m, 1 atom in the primitive cell, 38.95 Å³ per atom, 6.48 g/cm³", "Neighbours: Eu has 14 Eu (8 at 3.70 and 6 at 4.27 Å).", "Formation energy: 0.000 eV per atom, from bcc Eu (space group Im-3m, antiferromagnetic in PBE+D3).", "Magnetism: antiferromagnetic, with no net moment. Spins are opposed in 1/4 of the Eu–Eu pairs at 3.70 Å and in 1/3 at 4.27 Å. The spins form (110) layers 3.0 Å apart, two up and two down. The moments within atomic spheres, whose radii are about 0.4 of each atom's shortest bond and so grow with it, are Eu ±7.04 μB.", "This is the lowest state found from six collinear starts. On the structure relaxed from parallel spins, rougher runs with fewer k-points give the states these energies in meV per Eu, by the share of Eu–Eu pairs that are opposed: this order (1/4 at 3.70 Å and 1/3 at 4.27 Å), −17.0; parallel, 0; half at 3.70 Å and 2/3 at 4.27 Å, +7.2; 3/4 at 3.70 Å and 1/3 at 4.27 Å, +17.7; all at 3.70 Å and none at 4.27 Å, +43. With each relaxed and with the full k-points, this state lies 17.8 meV per Eu below parallel spins. The list leaves out further states, from +18.5 up.", "By our own fit to the orders' energies, the couplings compete. So a non-collinear order, which this search leaves out, may be lower.", "This order strains the crystal by up to 1.0% and shifts atoms by up to 0.02 Å, which is averaged out in the structure above.", "Band gap (PBE+D3): none, so it is a metal. The density of states at the Fermi level, averaged over about 0.1 eV, is 1.13 per eV per atom."], "on_the_method": {"caveats": ["By our own fit to the orders' energies, the couplings compete. So a non-collinear order, which this search leaves out, may be lower."]}}, "run_times": {"this_calculation": ["The learned potential PET-OMat, first guess at the structure, which DFT may not use (1 atom): 11 s on 4 vCPUs (AMD EPYC).", "PBE+D3 single point, 9 runs (spin-polarised): from 1 s (1 atom, 6×6×6 k-mesh) to 40 s (4 atoms, 432 k-points, light settings) on 4 vCPUs, summing to 98 s.", "PBE+D3 relaxation, 5 runs (spin-polarised): from 8 s (1 atom, 18×18×18 k-mesh, 2 steps) to 98 s (2 atoms, 1,152 k-points, 9 steps) on 4 vCPUs, summing to 3.8 min.", "PBE+D3 relaxation, 2 runs (spin-polarised, 4 steps): 50 s (4 atoms, 2,000 k-points) and 64 s (2 atoms, 4,000 k-points) on 16 vCPUs (AMD EPYC).", "PBE+D3 single point with band energies (4 atoms, 2,000 k-points, bands at 264 k-points, spin-polarised): 24 s on 16 vCPUs (AMD EPYC).", "s-dftd3, D3 dispersion energies at several volumes (1 atom): 1 s on 4 vCPUs (AMD EPYC).", "Together these used 59 vCPU-minutes."]}}